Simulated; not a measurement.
{"formula": "CdSnAs2", "space_group": "I-42d", "property": "relaxed structure and ground state", "method": {"name": "r²SCAN+rVV10", "program": "dft", "spin_orbit_shift_from": {"band gap": "r²SCAN+rVV10+SOC", "formation energy": "r²SCAN+rVV10+SOC"}, "in_general": "The crystal is relaxed with density functional theory in a plane-wave PAW code, using r²SCAN+rVV10, with spin. That is r²SCAN, a meta-GGA functional, with the nonlocal rVV10 term for dispersion forces. DFT starts from a learned potential's guess (PET-MAD or PET-OMat) where that lies near the starting structure, and from the starting structure too where the guess goes far. A few collinear magnetic orders are tried wherever a moment survives, and the relaxation keeps the starting symmetry unless such an order lowers it. All this is at 0 K, for perfectly ordered crystals, without zero-point energy, spin–orbit coupling or a Hubbard U."}, "structure": {"cell": {"a": 6.116, "c": 11.964}, "sites": [["Cd", "4a", 0, 0, 0], ["Sn", "4b", 0, 0, 0.5], ["As", "8d", 0.2541, 0.25, 0.125]], "relaxed_in": "r²SCAN+rVV10", "starting_structure": "a calculated one from the Materials Project", "before_relaxation": {"space_group": "I-42d", "cell": {"a": 6.146, "c": 12.042}, "sites": [["Cd", "4a", 0, 0, 0], ["Sn", "4b", 0, 0, 0.5], ["As", "8d", 0.2546, 0.25, 0.125]]}}, "values": {"volume_Å3_per_atom": 27.97, "density_g_per_cm3": 5.65, "formation_energy_eV_per_atom": -0.181, "cohesive_energy_eV_per_atom": 2.91, "band_gap_eV": 0.0, "formation_energy_with_spin_orbit_eV_per_atom": -0.18, "band_gap_with_spin_orbit_eV": 0.0, "magnetic_order": "none"}, "notes_on_the_results": {"notes": ["Relaxed CdSnAs₂: space group I-42d, 8 atoms in the primitive cell, 27.97 Å³ per atom, 5.65 g/cm³", "Neighbours: Cd has 4 As at 2.64 Å [CdAs₄ tetrahedron]. Sn has 4 As at 2.61 Å [SnAs₄ tetrahedron]. As has 2 Sn at 2.61 Å and 2 Cd at 2.64 Å.", "Formation energy: −0.181 eV per atom, from hcp Cd (space group P6_3/mmc), grey Sn (space group Fd-3m) and grey As (space group R-3m).", "Magnetism: no moments survive from a start with parallel spins.", "Band gap (r²SCAN+rVV10): none, or under 0.05 eV, as the valence and conduction bands touch or nearly do. They are at most 0.01 eV apart, and the search goes no further. The density of states at the Fermi level, averaged over about 0.1 eV, is under 0.02 per eV per atom.", "Band gap in r²SCAN+rVV10, with spin–orbit coupling: none, or at most 0.02 eV. Without it there is none, or at most 0.01 eV. The coupling hardly changes the density of states at the Fermi level.", "In r²SCAN+rVV10 the coupling raises the formation energy by 0.001 eV per atom, to −0.180."]}, "run_times": {"this_calculation": ["r²SCAN+rVV10 single point, 4 runs (8 atoms): from 13 s (36 k-points, spin-polarised) to 29 s (432 k-points) on 4 vCPUs (Intel Xeon), summing to 80 s.", "r²SCAN+rVV10 relaxation (8 atoms, 75 k-points, 5 steps): 15 s on 4 vCPUs (Intel Xeon).", "r²SCAN+rVV10 relaxation (8 atoms, 200 k-points, 3 steps): 16 s on 16 vCPUs (Intel Xeon).", "r²SCAN+rVV10 single point with band energies, 2 runs (8 atoms, 200 k-points): 14 s (bands at 112 k-points) and 22 s (bands at 301 k-points) on 16 vCPUs (Intel Xeon).", "r²SCAN+rVV10 single point with band energies, 2 runs (8 atoms, 200 k-points): 10 s (bands at 3 k-points) and 14 s (bands at 15 k-points) on 4 vCPUs (Intel Xeon).", "r²SCAN+rVV10 single point with density of states (8 atoms, 75 k-points, 600-point k-mesh for the density of states): 29 s on 4 vCPUs (Intel Xeon).", "r²SCAN+rVV10+SOC single point with density of states (8 atoms, 75 k-points, 600-point k-mesh for the density of states): 40 s on 16 vCPUs (AMD EPYC).", "r²SCAN+rVV10+SOC single point with band energies (8 atoms, 75 k-points, bands at 9 k-points): 23 s on 16 vCPUs (Intel Xeon).", "Together these used 41 vCPU-minutes."]}}